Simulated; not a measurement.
{"material": "Fm-3m TbTe(100) on Pnma Cr₃C₂(001)", "family": "joints between two conductors", "design": {"substrate": "Cr3C2", "film": "TbTe", "fit": 1}, "method": "One abrupt interface between two stoichiometric slabs in vacuum, at 0 K, with the film strained to the substrate. Indices are on the axes of each space group's standard setting. Each crystal was relaxed beforehand in r²SCAN+rVV10 in VASP. The learned potential PET-MAD ranked its faces and endings, and with D3 chose the arrangement, and but for magnetic metals and some other magnets set the film's thinning and inner displacements and each slab's far face, which DFT holds as they are. r²SCAN+rVV10 in our DFT code (PAW, 480 eV, dipole correction) relaxed up to 6 Å on each side of the interface, and the same atoms of each slab alone, for up to three pairs of endings. The values are those of the pair with the highest work of separation less the cost of its two cuts, which is the potential's less what the bare slabs gain in DFT.", "check_against_measurements": {"summary": "The works were compared with published values for 30 pairs. The 6 pairs of solid elements, whose values rest on estimated surface energies, were 0.27 J/m² off (root mean square), but the 24 of a metal on a carbide, nitride or boride, mostly measured as liquid drops and then raised by 28% (the median by which the solid metals' calculated surface energies exceed their liquids' measured surface tensions), were 1.3 J/m² too high on average, and their differences hardly beat predicting none (1.15 against 1.26 J/m²). The work functions of 41 faces, nearly all of elements, were 0.31 eV off, and 0.11 eV too low on average. Works between other compounds, and the distance, are unchecked. About a fifth of the library was added after this comparison: most of its magnets, ordered alloys and semimetals, every crystal of over 24 atoms, and those with Pr, Nd or a noble gas.", "properties": {"work of separation": {"bar": "missed, with an error in a change of 1.18 J/m², against a bar of 0.45 and 1.44 for predicting no change", "least_change_taken_as_resolved": "1.45 J/m²"}, "contact potential": {"bar": "missed, with an error in a change of 0.41 eV, against a bar of 0.30 and 0.82 for predicting no change", "least_change_taken_as_resolved": "0.45 eV"}}}, "known_limit": "Where our DFT code holds a lanthanide's 4f shell in the core, it uses pslibrary's PAW files with an added f projector. That projector was set by agreement with VASP, so a repeat in VASP isn't wholly independent.", "warnings": ["Cr₃C₂ is taken to have no magnetic order, and so has no spin here, whether or not r²SCAN would give it a moment.", "The 4f electrons of Tb are held in the core, as for a trivalent atom, by pslibrary's PAW files with an added f projector that was set by agreement with VASP.", "Nothing tests how far the two crystals would react in time, or whether this interface could be grown. Other faces, endings or oxygen contents can give very different values."], "substrate": {"formula": "Cr3C2", "space_group": "Pnma", "lattice_lengths_A": [5.432, 2.79, 11.383], "face": "(001)", "cells_in_the_ending": 1, "outer_planes_before_relaxing": "Cr, CrC at 0.4 Å, CrC at 1.8 Å, Cr at 2.2 Å", "on_the_relaxed_bare_face": "each element's outermost atom lies at a depth of 0.0 Å for Cr and 0.4 Å for C", "bare_work_function_eV": 4.79}, "film": {"formula": "TbTe", "space_group": "Fm-3m", "lattice_lengths_A": [6.145, 6.145, 6.145], "face": "(100)", "cells_in_the_ending": 1, "outer_planes_before_relaxing": "TbTe, TbTe at 3.1 Å", "on_the_relaxed_bare_face": "each element's outermost atom lies at a depth of 0.0 Å for Te and 0.7 Å for Tb", "note": "The lattice lengths are the unstrained crystal's, and the bare levels the strained film's.", "bare_work_function_eV": 3.31}, "fit": "4 cells of TbTe(100) on 5 of Cr₃C₂(001), with [001] along [1-10], in 75.8 Å² and 132 atoms; the film is strained by +1.5% and −1.2% in the plane and +0.2% along its normal", "values": {"work_of_separation_J_per_m2": 2.11, "shortest_distance_across_A": 2.58, "contact_potential_eV": -1.48}, "standard_errors": {}, "definitions": {"work_of_separation_J_per_m2": "The energy to part the interface into two relaxed slabs, with the film still strained.", "shortest_distance_across_A": "The shortest distance between an atom of the substrate and one of the film.", "contact_potential_eV": "The film's work function less the substrate's, on the bare faces that join."}, "search": ["the learned potential PET-MAD, with D3's dispersion, relaxed 32 placings of 2 pairs of endings, and has a work of separation of 2.02 J/m² for this one", "Cr₃C₂ ends, before relaxing and in one cell of its face, in Cr, CrC at 0.4 Å, CrC at 1.8 Å, Cr at 2.2 Å", "TbTe ends, before relaxing and in one cell of its face, in TbTe, TbTe at 3.1 Å", "the potential has no spin, and was given Y in place of Tb"], "other_endings": ["in the same DFT with Cr₃C₂ ending in CrC, CrC at 0.9 Å, Cr at 2.3 Å, CrC at 2.7 Å, which ranks 0.44 J/m² behind: contact potential −0.98 eV and work of separation 1.65 J/m², with a bare work function of 4.29 eV for Cr₃C₂ and Tb–C nearest across (its joined cell's furthest atom, of Tb, moved 0.92 Å)"], "bonding": "shortest distance across 2.58 Å (Tb–C, the film's atom first); contacts within 1.17 times their covalent radii and 0.7 Å of both atoms' shortest: Tb–C 4.0 per nm² at 2.58–2.69 Å, Te–Cr 10.6 per nm² at 2.70–2.86 Å, Tb–Cr 14.5 per nm² at 2.77–3.31 Å", "structure": {"cell_A": [[2.79, 5.432, 0.0], [-11.159, 5.432, 0.0], [0.0, 0.0, 35.84]], "symbols": "C Cr Cr C Cr Cr C C Cr Cr C Cr Cr C Cr Cr C C Cr Cr C Cr Cr C Cr Cr C C Cr Cr C Cr Cr C Cr Cr C C Cr Cr C Cr Cr C Cr Cr C C Cr Cr C Cr Cr C Cr Cr C C Cr Cr C Cr Cr C Cr Cr C C Cr Cr C Cr Cr C Cr Cr C C Cr Cr C Cr Cr C Cr Cr C C Cr Cr C Cr Cr C Cr Cr C C Cr Cr Tb Te Tb Te Tb Te Tb Te Tb Te Tb Te Tb Te Tb Te Tb Te Tb Te Tb Te Tb Te Tb Te Tb Te Tb Te Tb Te", "substrate_atoms": 100, "positions_from_the_learned_potential_A": [[-6.28, 8.59, 7.07], [-7.68, 7.23, 7.23], [-7.67, 9.83, 7.62], [-6.28, 5.9, 7.8], [-6.28, 8.24, 9.16], [-7.67, 6.19, 9.38], [-7.67, 9.62, 9.61], [-6.28, 6.76, 10.74], [-9.07, 4.73, 10.96], [-7.67, 8.09, 11.34], [-7.67, 10.29, 12.49], [-6.28, 6.45, 12.77], [-6.28, 9.12, 13.3], [-7.68, 7.55, 13.64], [-10.46, 5.38, 14.7], [-6.27, 7.47, 15.19], [-6.27, 9.47, 15.34], [-7.63, 6.96, 16.58], [-7.67, 8.94, 16.6], [-6.27, 5.45, 16.75], [-6.28, 3.15, 7.07], [-4.89, 7.23, 7.23], [-7.67, 4.4, 7.62], [-3.49, 5.9, 7.8], [-3.49, 8.24, 9.16], [-4.89, 6.19, 9.38], [-7.67, 4.19, 9.61], [-3.49, 6.76, 10.74], [-6.28, 4.73, 10.96], [-4.88, 8.09, 11.34], [-7.68, 4.87, 12.48], [-3.49, 6.45, 12.76], [-6.28, 3.69, 13.28], [-4.9, 7.58, 13.59], [-7.68, 5.39, 14.66], [-3.56, 7.45, 15.15], [-6.31, 4.02, 15.28], [-4.93, 6.93, 16.58], [-4.87, 8.93, 16.63], [-3.49, 5.51, 16.9], [-3.49, 3.15, 7.07], [-2.1, 7.23, 7.23], [-4.88, 4.4, 7.62], [-0.7, 5.9, 7.8], [-3.49, 2.8, 9.16], [-2.1, 6.19, 9.38], [-4.88, 4.19, 9.61], [-0.7, 6.76, 10.74], [-3.49, 4.73, 10.96], [-4.88, 2.66, 11.34], [-4.89, 4.89, 12.49], [-0.7, 6.44, 12.75], [-3.49, 3.73, 13.29], [-2.1, 7.6, 13.55], [-4.88, 5.37, 14.71], [-3.47, 2.06, 15.09], [-3.45, 4.06, 15.34], [-2.11, 6.83, 16.3], [-4.88, 3.44, 16.48], [-0.7, 5.56, 16.7], [-9.07, 8.59, 7.07], [0.69, 1.8, 7.23], [0.69, 4.4, 7.62], [-9.07, 5.9, 7.8], [-9.07, 8.24, 9.16], [-10.46, 6.19, 9.38], [0.7, 4.19, 9.61], [-9.07, 6.76, 10.74], [2.09, 4.73, 10.96], [0.7, 2.66, 11.34], [0.71, 4.86, 12.49], [-9.07, 6.45, 12.77], [-9.07, 9.12, 13.31], [0.71, 2.13, 13.64], [0.71, 5.39, 14.67], [-9.07, 7.45, 15.2], [2.06, 4.03, 15.34], [0.7, 1.56, 16.68], [0.68, 3.51, 16.71], [-9.03, 5.58, 16.77], [-0.7, 3.15, 7.07], [-2.1, 1.8, 7.23], [-2.1, 4.4, 7.62], [-0.7, 0.46, 7.8], [-0.7, 2.8, 9.16], [0.69, 6.19, 9.38], [-2.09, 4.19, 9.61], [-0.7, 1.32, 10.74], [-0.7, 4.73, 10.96], [-2.09, 2.66, 11.34], [-2.09, 4.88, 12.49], [-0.68, 1.02, 12.77], [-0.69, 3.72, 13.32], [-2.07, 2.18, 13.56], [-2.11, 5.4, 14.71], [-0.64, 2.05, 15.18], [-0.7, 4.02, 15.37], [-2.08, 1.37, 16.28], [-2.12, 3.47, 16.73], [2.11, 5.54, 16.8], [-2.15, 2.34, 28.14], [-0.76, 5.06, 28.77], [-0.76, 5.05, 25.66], [-2.16, 2.34, 25.21], [-1.99, 2.43, 22.15], [-0.73, 5.17, 22.48], [-0.74, 4.8, 19.36], [-2.29, 2.21, 19.22], [-7.73, 5.06, 28.14], [-6.34, 7.77, 28.77], [-6.34, 7.77, 25.66], [-7.74, 5.06, 25.21], [-7.67, 5.08, 22.09], [-6.38, 7.81, 22.25], [-6.28, 7.44, 18.72], [-7.86, 4.82, 19.05], [-3.55, 6.41, 28.14], [-4.94, 3.7, 28.77], [-4.94, 3.69, 25.66], [-3.55, 6.41, 25.21], [-3.71, 6.28, 22.27], [-4.97, 3.56, 22.42], [-4.86, 3.89, 19.22], [-3.33, 6.5, 19.39], [-9.13, 9.13, 28.14], [-10.52, 6.41, 28.77], [-10.52, 6.41, 25.66], [-9.13, 9.13, 25.21], [-9.21, 9.09, 22.01], [-10.49, 6.34, 22.36], [-10.49, 6.7, 19.16], [-8.91, 9.3, 18.97]], "relaxed_positions_A": [[-6.28, 8.59, 7.07], [-7.68, 7.23, 7.23], [-7.67, 9.83, 7.62], [-6.28, 5.9, 7.8], [-6.28, 8.24, 9.16], [-7.67, 6.19, 9.38], [-7.67, 9.62, 9.61], [-6.28, 6.76, 10.74], [-9.07, 4.73, 10.96], [-7.67, 8.09, 11.34], [-7.67, 10.33, 12.49], [-6.28, 6.45, 12.77], [-6.28, 9.17, 13.3], [-7.67, 7.6, 13.61], [-10.47, 5.41, 14.75], [-6.29, 7.5, 15.16], [-6.29, 9.5, 15.34], [-7.63, 6.89, 16.49], [-7.69, 8.94, 16.62], [-6.28, 5.39, 16.76], [-6.28, 3.15, 7.07], [-4.89, 7.23, 7.23], [-7.67, 4.4, 7.62], [-3.49, 5.9, 7.8], [-3.49, 8.24, 9.16], [-4.89, 6.19, 9.38], [-7.67, 4.19, 9.61], [-3.49, 6.76, 10.74], [-6.28, 4.73, 10.96], [-4.88, 8.09, 11.34], [-7.68, 4.9, 12.48], [-3.5, 6.46, 12.76], [-6.28, 3.74, 13.3], [-4.89, 7.61, 13.58], [-7.68, 5.42, 14.73], [-3.54, 7.47, 15.11], [-6.28, 4.0, 15.3], [-4.92, 6.83, 16.48], [-4.89, 8.9, 16.62], [-3.48, 5.49, 16.86], [-3.49, 3.15, 7.07], [-2.1, 7.23, 7.23], [-4.88, 4.4, 7.62], [-0.7, 5.9, 7.8], [-3.49, 2.8, 9.16], [-2.1, 6.19, 9.38], [-4.88, 4.19, 9.61], [-0.7, 6.76, 10.74], [-3.49, 4.73, 10.96], [-4.88, 2.66, 11.34], [-4.89, 4.91, 12.48], [-0.7, 6.45, 12.76], [-3.49, 3.76, 13.29], [-2.1, 7.63, 13.54], [-4.88, 5.39, 14.77], [-3.5, 2.06, 15.05], [-3.46, 4.03, 15.35], [-2.11, 6.78, 16.27], [-4.87, 3.39, 16.54], [-0.67, 5.58, 16.74], [-9.07, 8.59, 7.07], [0.69, 1.8, 7.23], [0.69, 4.4, 7.62], [-9.07, 5.9, 7.8], [-9.07, 8.24, 9.16], [-10.46, 6.19, 9.38], [0.7, 4.19, 9.61], [-9.07, 6.76, 10.74], [2.09, 4.73, 10.96], [0.7, 2.66, 11.34], [0.7, 4.89, 12.48], [-9.07, 6.45, 12.77], [-9.07, 9.17, 13.3], [0.71, 2.18, 13.59], [0.69, 5.37, 14.69], [-9.06, 7.47, 15.12], [2.06, 4.04, 15.34], [0.72, 1.49, 16.54], [0.68, 3.49, 16.69], [-9.03, 5.57, 16.81], [-0.7, 3.15, 7.07], [-2.1, 1.8, 7.23], [-2.1, 4.4, 7.62], [-0.7, 0.46, 7.8], [-0.7, 2.8, 9.16], [0.69, 6.19, 9.38], [-2.09, 4.19, 9.61], [-0.7, 1.32, 10.74], [-0.7, 4.73, 10.96], [-2.09, 2.66, 11.34], [-2.09, 4.91, 12.48], [-0.7, 1.02, 12.77], [-0.7, 3.74, 13.3], [-2.09, 2.21, 13.54], [-2.1, 5.36, 14.75], [-0.65, 2.06, 15.12], [-0.71, 4.02, 15.38], [-2.08, 1.38, 16.23], [-2.12, 3.41, 16.71], [2.08, 5.56, 16.81], [-2.11, 2.25, 28.18], [-0.71, 4.96, 28.8], [-0.71, 4.96, 25.7], [-2.11, 2.24, 25.25], [-2.02, 2.26, 22.12], [-0.68, 5.0, 22.51], [-0.83, 4.68, 19.38], [-2.28, 2.07, 19.15], [-7.68, 4.96, 28.18], [-6.29, 7.68, 28.8], [-6.29, 7.67, 25.7], [-7.69, 4.96, 25.25], [-7.7, 4.93, 22.13], [-6.33, 7.65, 22.29], [-6.32, 7.42, 18.65], [-7.81, 4.79, 19.1], [-3.5, 6.32, 28.18], [-4.9, 3.6, 28.8], [-4.89, 3.6, 25.7], [-3.5, 6.32, 25.25], [-3.5, 6.31, 22.3], [-4.88, 3.59, 22.45], [-4.85, 3.81, 19.28], [-3.38, 6.44, 19.39], [-9.08, 9.04, 28.18], [-10.48, 6.32, 28.8], [-10.47, 6.31, 25.7], [-9.08, 9.03, 25.25], [-9.13, 9.0, 22.01], [-10.47, 6.27, 22.43], [-10.46, 6.6, 19.21], [-8.97, 9.23, 18.98]], "largest_force_eV_per_A": 0.06}, "run_times": ["structure search with the learned potential PET-MAD and D3 (132 atoms): 181 s on 16 vCPUs (Intel Xeon).", "r²SCAN+rVV10 relaxation of a slab in our DFT code, 5 runs (32 to 132 atoms): 34 to 876 s each on 16 vCPUs (AMD EPYC, Intel Xeon).", "r²SCAN+rVV10 single point of a slab in our DFT code, 5 runs (32 to 132 atoms): 29 to 418 s each on 16 vCPUs (AMD EPYC, Intel Xeon)."]}